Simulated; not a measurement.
{"property": "binding energies and charge levels of a defect pair", "host": "zircon, ZrSiO₄", "formula": "ZrSiO4", "space_group": "I4_1/amd", "defect": "a vacancy of Si next to an interstitial H", "symbol": "v_Si–H_i", "method": "The defects' values and the gaps are calculated by DFT, and not measured. The main ones are the hybrid HSE06's, with PBE0's and r²SCAN's beside them where those were obtained. The program is the DFT code (and for some runs version 0.2.0), a plane-wave PAW code, at 420 eV, with one mean-value k-point in each supercell. In every functional the cell is held at r²SCAN's lattice, and the host's sites and the distances between them are r²SCAN's. At each charge r²SCAN relaxed many starts in the small cell (sites, bonds made or broken, spins and random moves), and the best of those in the main cell. HSE06 then relaxed the best few at the charges that might be stable, with further starts where a carrier might settle on one atom. PBE0, whose gap is wider, relaxed HSE06's lowest states again. Charged cells have Kumagai and Oba's correction (Phys. Rev. B 89, 195205), by our own code, with the static permittivity. Band edges are the perfect crystal's in the same functional, a hybrid's from a coarse mesh plus r²SCAN's change to a fine one, and they aren't shifted to the measured gap. As a check of the size, r²SCAN's lowest structures were relaxed again in the large cell. There is no spin–orbit coupling, dispersion term or vibrational energy. Each run's spin is collinear and fixed. Open shells with no net spin were tried only on dangling bonds in a covalent crystal, or where some moments had turned over by themselves. Holes on separate anions were mostly tried only with parallel spins, so their net spin is undecided.", "known_error": "Against 60 measured levels of pairs, most of them in Si and none a deep one in an oxide, this method's HSE06 missed by 0.09 eV on average and by at most 0.42, so close levels or spins may be in the wrong order, and 14 of the 60 came out metastable or at or beyond a band's edge. Against 18 measured binding energies HSE06 missed by 0.21 eV on average and by at most 0.74, nearly always binding too strongly. Other functionals' values weren't checked against measurements. Levels in wide-gap oxides and nitrides are probably less sure, since they move with the share of exact exchange. The large cell moved about 95% of r²SCAN's levels and bindings by 0.09 eV or less, though it tends to move a layered host's further. Searching 61 defects again, with three times the random moves, found a lower state in HSE06 for 5 of them, by 0.2 to 0.5 eV, and at 7 of 183 stable charges.", "definitions": "The two parts are nearest neighbours of their kinds of site, and an interstitial lies beside its partner or on an atom beside it. A binding energy is the separate parts' energy less the pair's, so it's positive where they attract. At a fixed charge the parts share it in the cheapest way that their counted states allow, which may leave a hole (h⁺) or an electron (e⁻) to the crystal. At a given Fermi level each has its own stable charge, and electrons come and go at that level. A neutral defect is the lowest of its neutral state and its charged ones with their carriers given to the crystal, at the band's edge or self-trapped. Each charge has the lowest sites, shape and spin that were found for it, so a level may join states on unlike sites. Levels are thermodynamic. Stable charges, structures and unlabelled values are HSE06's. A level at or just beyond an edge is of a localised state, and may lie inside the real gap, above all where HSE06's is too narrow. Another functional's values are for the same charges, from its own valence band, and may lie outside its own gap. They're left out where no such state was obtained in it, or its lowest isn't counted. A state isn't counted if a carrier has over 30% of its weight spread on the far half of the atoms, so shallow, hydrogen-like levels are missing, and such a donor or acceptor shows as charged across the gap. Nor is one in which the host breaks down at an extreme charge, by joining its anions with more holes than the parts bring or by further atoms leaving their sites, though most that have a milder charge's shape do count, as do most pairs with v_O at +2. Such states weren't searched in full. A state's energy is its cell's less the perfect cell's, with its electrons exchanged at the valence band's top and no reservoir for its atoms. Its nearest atoms are in Å from its middle. An atom's moment is the spin in its share of the cell, which can be a neighbour's dangling bond's. A small v is a vacancy.", "notes_with_values_in_HSE06_unless_they_name_another_method": ["Some of these results are doubtful; see the notes after them."], "band_gap_eV": {"HSE06": 6.45, "PBE0": 7.23, "r2SCAN": 5.24}, "binding_energies": {"at_fixed_charge": [{"reaction": "v_Si(0) + H_i(+1) → v_Si–H_i(+1)", "binding_eV": {"HSE06": 2.17, "PBE0": 2.19, "r2SCAN": 2.14, "r2SCAN_in_the_large_cell": 2.15}}, {"reaction": "v_Si(-1) + H_i(+1) → v_Si–H_i(0)", "binding_eV": {"HSE06": 2.45, "PBE0": 2.46, "r2SCAN": 2.47, "r2SCAN_in_the_large_cell": 2.48}}, {"reaction": "v_Si(-4) + H_i(+1) → v_Si–H_i(-3)", "binding_eV": {"HSE06": 3.61, "PBE0": 3.62, "r2SCAN": 3.64, "r2SCAN_in_the_large_cell": 3.64}}], "by_fermi_level_in_HSE06": [{"fermi_level": "the valence band's top", "reaction": "v_Si(0) + H_i(+1) → v_Si–H_i(+1)", "doubt": "Undecided, since in HSE06 it would move by -2.9 eV with the rearranged states that aren't counted.", "binding_eV": {"HSE06": 2.17}}, {"fermi_level": "mid-gap", "reaction": "v_Si(-4) + H_i(+1) → v_Si–H_i(-3)", "binding_eV": {"HSE06": 3.61}}, {"fermi_level": "the host's own trapped electron's", "reaction": "v_Si(-4) + H_i(-1) → v_Si–H_i(-3) + 2 e⁻", "binding_eV": {"HSE06": 0.32}}], "between_neutral_defects_in_HSE06": {"binding_eV": {"HSE06": 5.99}, "with_their_carriers_in_the_crystal": []}}, "stable_charges_in_HSE06": [1, 0, -3], "charge_transition_levels": [{"transition": "(+1/0)", "above_valence_band_eV": {"HSE06": 1.99, "PBE0": 2.38, "r2SCAN": 1.13, "r2SCAN_in_the_large_cell": 1.12}, "below_conduction_band_in_HSE06_eV": 4.46}, {"transition": "(0/-3)", "above_valence_band_eV": {"HSE06": 2.54, "PBE0": 2.93, "r2SCAN": 1.67, "r2SCAN_in_the_large_cell": 1.68}, "below_conduction_band_in_HSE06_eV": 3.91}], "levels_of_metastable_charges_between": [{"transition": "(0/-1)", "above_valence_band_eV": {"HSE06": 2.96, "r2SCAN": 2.08}, "below_conduction_band_in_HSE06_eV": 3.5}, {"transition": "(-1/-2)", "above_valence_band_eV": {"HSE06": 2.27, "r2SCAN": 1.33}, "below_conduction_band_in_HSE06_eV": 4.18}, {"transition": "(-2/-3)", "above_valence_band_eV": {"HSE06": 2.4, "r2SCAN": 1.61}, "below_conduction_band_in_HSE06_eV": 4.05}], "parts_alone": {"v_Si": {"stable_charges_in_HSE06": [0, -1, -4], "charge_transition_levels": [{"transition": "(0/-1)", "above_valence_band_eV": {"HSE06": 2.27, "PBE0": 2.66, "r2SCAN": 1.46, "r2SCAN_in_the_large_cell": 1.46}, "below_conduction_band_in_HSE06_eV": 4.18}, {"transition": "(-1/-4)", "above_valence_band_eV": {"HSE06": 2.93, "PBE0": 3.32, "r2SCAN": 2.06, "r2SCAN_in_the_large_cell": 2.06}, "below_conduction_band_in_HSE06_eV": 3.52}], "levels_of_metastable_charges_between": [{"transition": "(-1/-2)", "above_valence_band_eV": {"HSE06": 3.27, "PBE0": 3.66, "r2SCAN": 2.39, "r2SCAN_in_the_large_cell": 2.41}, "below_conduction_band_in_HSE06_eV": 3.19}, {"transition": "(-2/-3)", "above_valence_band_eV": {"HSE06": 2.75, "PBE0": 3.13, "r2SCAN": 1.81, "r2SCAN_in_the_large_cell": 1.8}, "below_conduction_band_in_HSE06_eV": 3.71}, {"transition": "(-3/-4)", "above_valence_band_eV": {"HSE06": 2.77, "PBE0": 3.17, "r2SCAN": 1.98, "r2SCAN_in_the_large_cell": 1.98}, "below_conduction_band_in_HSE06_eV": 3.68}]}, "H_i": {"stable_charges_in_HSE06": [1, -1], "charge_transition_levels": [{"transition": "(+1/-1)", "above_valence_band_eV": {"HSE06": 4.72, "PBE0": 5.12, "r2SCAN": 3.85, "r2SCAN_in_the_large_cell": 3.85}, "below_conduction_band_in_HSE06_eV": 1.73}], "levels_of_metastable_charges_between": [{"transition": "(+1/0)", "above_valence_band_eV": {"HSE06": 5.81, "r2SCAN": 5.03}, "below_conduction_band_in_HSE06_eV": 0.64}, {"transition": "(0/-1)", "above_valence_band_eV": {"HSE06": 3.63, "r2SCAN": 2.67}, "below_conduction_band_in_HSE06_eV": 2.82}]}}, "states": [{"method": "HSE06", "charge": 2, "stable_for_fermi_levels_eV": null, "net_spin_μB": 1, "structure": "One H lies between the sites, with 1 O at 0.96 Å. A 4-fold site of Si is empty, 1.09 Å from the H. Of the host's other atoms, these have drawn together: O–O from 2.44 to 1.30 Å. Its largest moments, in μB, are 1.46 on O, -0.51 on O, -0.46 on O and 0.37 on O. With opposed moments it may be a broken-symmetry stand-in, in which case the true spin state and the gaps to other spins may differ.", "energy_eV": {"HSE06": 629.336}, "of_which_Kumagai_Oba_correction_eV": 0.296}, {"method": "HSE06", "charge": 1, "stable_for_fermi_levels_eV": [0.0, 1.99], "net_spin_μB": 0, "structure": "One O lies 0.95 Å from a 4-fold site of Si, with 2 O at 1.40 to 1.45 Å. One H lies between the sites, with 1 O at 0.97 Å. A 3-fold site of O is empty, 1.56 Å from the O and 2.35 Å from the H. Those two atoms are 2.05 Å apart.", "energy_eV": {"HSE06": 629.0}, "of_which_Kumagai_Oba_correction_eV": 0.03, "nearest_atoms": ["O 0.91 -0.15 0.05", "H -0.94 -0.73 0.68", "O -1.29 -0.40 1.53", "O 1.27 -0.52 1.35", "O 0.10 -1.14 -0.63", "Zr 0.03 3.16 -1.14", "O 0.04 1.74 -2.92", "Zr 0.05 -0.41 -2.76", "O -3.26 -1.56 -0.08", "O 2.12 -0.31 -2.27", "O 3.38 0.87 -0.08", "Zr -3.33 -0.34 1.87", "Si 3.32 -0.34 -1.17", "O -1.16 2.92 0.71", "Zr -0.03 -0.36 3.28", "O 1.23 2.94 0.71", "O -2.01 -0.32 -2.21", "O 3.37 -1.56 -0.10", "O -1.16 -3.62 0.74", "O -3.28 0.88 -0.08", "Si -3.25 -0.34 -1.15"], "next_state_found": {"method": "HSE06", "higher_by_eV": {"HSE06": 0.3}, "net_spin_μB": 2, "structure": "One O lies between the sites, with 1 O at 1.18 Å. One H lies between the sites, with 1 O at 0.97 Å. A 4-fold site of Si is empty, 1.11 Å from the O and 1.22 Å from the H. A 3-fold site of O is empty, 1.28 Å from the O and 2.54 Å from the H. The two empty sites are 1.62 Å apart. Those two atoms are 2.29 Å apart. Its largest moments, in μB, are 1.06 on O and 0.81 on O."}}, {"method": "HSE06", "charge": 0, "stable_for_fermi_levels_eV": [1.99, 2.54], "net_spin_μB": 1, "structure": "One O lies between the sites, with 1 O at 1.30 Å. One H lies between the sites, with 1 O at 0.97 Å. A 4-fold site of Si is empty, 1.12 Å from the O and 1.02 Å from the H. A 3-fold site of O is empty, 1.43 Å from the O and 2.31 Å from the H. The two empty sites are 1.62 Å apart. Those two atoms are 2.08 Å apart. Its largest moments, in μB, are 0.64 on O and 0.30 on O.", "energy_eV": {"HSE06": 630.992}, "of_which_Kumagai_Oba_correction_eV": 0, "nearest_atoms": ["O 0.34 -0.85 -0.17", "H -0.77 0.87 -0.54", "O -0.52 1.27 -1.38", "O -0.20 -1.27 -1.27", "O -1.62 0.08 1.10", "Zr 3.08 -0.02 1.29", "O 1.67 -0.02 3.03", "Zr -0.59 -0.01 2.81", "O 2.95 -1.22 -0.58", "O 0.83 -3.44 0.22", "O -1.62 3.30 0.24", "Zr -0.41 3.32 -1.70", "O 2.87 1.18 -0.56", "Zr -0.40 0.04 -3.16", "O -0.33 2.08 2.39", "O -0.35 -2.10 2.38", "O -3.68 1.21 -0.62", "Si -0.38 -3.31 1.30", "O -2.49 -0.06 -2.76"], "next_state_found": {"method": "HSE06", "higher_by_eV": {"HSE06": 0.18}, "net_spin_μB": 1, "structure": "One O lies between the sites, with 1 O at 1.29 Å. One H lies between the sites, with 1 O at 0.98 Å. A 4-fold site of Si is empty, 1.17 Å from the O and 1.07 Å from the H. A 3-fold site of O is empty, 1.38 Å from the O and 2.24 Å from the H. The two empty sites are 1.62 Å apart. Those two atoms are 2.17 Å apart. Its largest moments, in μB, are 0.63 on O and 0.32 on O."}}, {"method": "HSE06", "charge": -1, "stable_for_fermi_levels_eV": null, "net_spin_μB": 0, "structure": "One H lies between the sites, with 1 O at 0.98 Å. One O lies 0.75 Å from a 3-fold site of O, with 1 O at 1.42 Å and 2 Zr at 2.12 to 2.14 Å. A 4-fold site of Si is empty, 0.98 Å from the H and 1.89 Å from the O. A 3-fold site of O is empty, 2.28 Å from the H and 3.25 Å from the O. The two empty sites are 1.62 Å apart. Those two atoms are 2.34 Å apart.", "energy_eV": {"HSE06": 633.948}, "of_which_Kumagai_Oba_correction_eV": 0.197}, {"method": "HSE06", "charge": -2, "stable_for_fermi_levels_eV": null, "net_spin_μB": 1, "structure": "One H lies between the sites, with 1 O at 0.98 Å. A 4-fold site of Si is empty, 0.94 Å from the H. Its largest moments, in μB, are 0.86 on O.", "energy_eV": {"HSE06": 636.222}, "of_which_Kumagai_Oba_correction_eV": 0.669}, {"method": "HSE06", "charge": -3, "stable_for_fermi_levels_eV": [2.54, 6.45], "net_spin_μB": 0, "structure": "One H lies between the sites, with 1 O at 0.98 Å. A 4-fold site of Si is empty, 0.83 Å from the H.", "energy_eV": {"HSE06": 638.621}, "of_which_Kumagai_Oba_correction_eV": 1.353, "nearest_atoms": ["H 0.01 0.39 0.15", "O 0.00 0.88 0.99", "O -1.31 -0.33 -1.33", "O 1.29 -0.33 -1.33", "O -0.01 -1.68 1.11", "Zr -0.01 -0.46 2.70", "Zr -0.01 -0.37 -2.88", "Zr -0.01 2.90 1.37", "O 1.21 2.95 -0.56", "O -1.23 2.95 -0.56"]}], "search": {"charges_tried": [-5, -4, -3, -2, -1, 0, 1, 2, 3], "r2SCAN_relaxations_in_the_small_cell": 490, "r2SCAN_relaxations_in_the_main_cell": 52, "HSE06_relaxations": 40}, "host_crystal": {"lattice": "relaxed in r²SCAN", "primitive_cell_Å": ["3.3118 3.3118 2.9941", "-3.3118 -3.3118 2.9941", "3.3118 -3.3118 -2.9941"], "atoms_Å": ["Zr 0.0000 -1.6559 0.7485", "Zr 3.3118 -1.6559 2.2456", "Si 3.3118 -1.6559 -0.7485", "Si 0.0000 -1.6559 3.7426", "O 3.3118 -2.8747 -1.8211", "O 0.0000 -0.4371 4.8152", "O 1.2188 -1.6559 2.6700", "O 2.0930 -1.6559 0.3241", "O 0.0000 -3.7489 1.1729", "O 3.3118 0.4371 1.8211", "O -1.2188 -1.6559 2.6700", "O 4.5306 -1.6559 0.3241"], "static_permittivity_in_r2SCAN_xx_yy_zz": [12.6, 12.6, 11.9], "supercells": {"small": {"atoms": 96, "nearest_image_Å": 11.1}, "main": {"atoms": 180, "nearest_image_Å": 13.8, "matrix": [[-3, -2, -2], [2, 0, -1], [0, -1, 2]], "k_point": [0.23, -0.23, -0.25]}, "large": {"atoms": 360, "nearest_image_Å": 16}}}, "notes_on_the_results": {"notes_with_values_in_HSE06_unless_they_name_another_method": ["v_Si–H_i(+1) has more of the host's atoms off their sites than at -3, so its further carriers may be held by the rearranged host as much as by the defect.", "v_Si–H_i(0) has more of the host's atoms off their sites than at -3, so its further carriers may be held by the rearranged host as much as by the defect.", "v_Si–H_i(+2) has a state in which atoms of the host have joined or left their sites to take the further holes, which isn't counted. It would lie under the less positive charges for a Fermi level below 1.42 eV.", "v_Si–H_i(+3) has a state in which atoms of the host have joined or left their sites to take the further holes, which isn't counted. It would lie under the less positive charges for a Fermi level below 0.59 eV.", "v_Si(0) is metastable: in r²SCAN the same atoms are 0.11 eV lower as another defect, which isn't counted and wasn't itself searched. There: One O lies 0.87 Å from a 4-fold site of Si, with 2 O at 1.39 to 1.50 Å and 1 Zr at 2.87 Å. A 3-fold site of O is empty, 1.58 Å from the O.", "v_Si(0) has more of the host's atoms off their sites than at -4, so its further carriers may be held by the rearranged host as much as by the defect.", "v_Si(-1) has more of the host's atoms off their sites than at -4, so its further carriers may be held by the rearranged host as much as by the defect.", "In r²SCAN, at some Fermi levels, the atoms of v_Si are lower as another defect of charge +2, which isn't counted. There: One O lies 0.62 Å from a 4-fold site of Si, with 2 O at 1.34 Å and 1 Zr at 2.79 Å. A 3-fold site of O is empty, 1.65 Å from the O. Its largest moments, in μB, are 0.92 on O, 0.41 on O, 0.25 on O and 0.24 on O.", "v_Si(+1) has a state in which atoms of the host have joined or left their sites to take the further holes, which isn't counted. It would lie under the less positive charges for a Fermi level below 2.18 eV.", "v_Si(+2) has a state in which atoms of the host have joined or left their sites to take the further holes, which isn't counted. It would lie under the less positive charges for a Fermi level below 2.14 eV.", "In HSE06 the host traps an electron by itself, 0.09 eV from the band's edge, so a further one that a defect holds no more than 0.05 eV deeper isn't counted."]}, "run_times": ["search of many r²SCAN relaxations, four at a time, in the small cell, 15 runs (95 to 97 atoms): 977 to 4,874 s each on 16 vCPUs (AMD EPYC).", "r²SCAN relaxation, in the main cell, 53 runs: 53 to 434 s each on 8 vCPUs (AMD EPYC, Intel Xeon).", "HSE06 band edges, in the primitive cell (12 atoms): 13 s on 32 vCPUs (AMD EPYC).", "r²SCAN band edges, in the primitive cell, 2 runs (12 atoms): 6 to 14 s each on 32 vCPUs (AMD EPYC).", "HSE06 relaxation, in the main cell, 41 runs: 6 to 37 s each on one H100.", "r²SCAN relaxation, in the large cell, 4 runs: 5 to 11 s each on one H100.", "PBE0 relaxation, in the main cell, 4 runs: 6 to 8 s each on one H100.", "PBE0 band edges, in the primitive cell (12 atoms): 22 s on 32 vCPUs (AMD EPYC)."]}